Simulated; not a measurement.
{"formula": "GeV4S8", "space_group": "I-4m2", "property": "relaxed structure and formation energy", "method": {"name": "r²SCAN", "program": "dft", "known_error": "On compounds other than oxides and halides in our tests, it missed measured formation enthalpies by 0.06 eV per atom and volumes by 1.6% on average. Its competing phases and elements may have used any of our builds. Put on one zero, their energies agreed within 0.13 meV per atom in nine of ten, but about one magnetic run in fifty ended in another state."}, "notes": ["A learned potential took the relaxation's first steps, and DFT finished it. No distortion of lower symmetry was looked for, except any that an order of spins or orbitals brings, so the crystal may be unstable against one.", "The hull is built from a list of measured and predicted phases of these elements, in the same method. Most of those were relaxed by a learned potential and then loosely by DFT, which in a few left the potential's cell as it was.", "In our tests the cohesive energies of 22 transition metals missed by 0.4 eV per atom on average, and a compound carries its elements' errors in proportion.", "A label such as S1 counts that element's sites, in the structure's order.", "Its gap is called direct or indirect in the zone of the magnetic cell, which is twice as large as the crystal's primitive cell and folds its bands.", "r²SCAN can choose the wrong magnetic order, or give one to a crystal that really has none."], "caution": "Some of these results are doubtful; see the notes after them.", "values": {"formation_energy_eV_per_atom": -1.04, "energy_above_hull_meV_per_atom": 4, "cohesive_energy_eV_per_atom": 4.59, "band_gap_eV": 0.14, "gap_is_direct": false, "least_direct_gap_eV": 0.22, "density_g_per_cm3": 3.77, "volume_Å3_per_atom": 18.06, "magnetic_order": "antiferromagnetic", "kind_of_order_is_decided_in_this_method": true, "net_moment_μB_per_formula_unit": 0.0, "dimensions_of_bonding": 3, "is_polar": false, "nearest_neighbours_Å": {"Ge–S": 2.27, "V–S": 2.28}, "neighbours": {"Ge": "4 S at 2.27 Å [GeS₄ tetrahedron]", "V": "6 S at 2.28 to 2.56 Å and 3 V (1 at 2.93 and 2 at 3.00 Å) [VS₆ octahedron, uneven bonds, angles 77 to 100°]", "S1": "3 V (2 at 2.28 and 1 at 2.35 Å)", "S2": "1 Ge at 2.27 Å and 3 V (1 at 2.55 and 2 at 2.56 Å)"}, "lowest_mixture_of_other_formulas": [{"formula": "V5S8", "space_group": "C2/m", "share_of_atoms": 0.5, "formation_energy_eV_per_atom": -1.2, "structure_is_from": "the Materials Project"}, {"formula": "V3S4", "space_group": "C2/m", "share_of_atoms": 0.269, "formation_energy_eV_per_atom": -1.304, "structure_is_from": "the Materials Project"}, {"formula": "GeS2", "space_group": "P2_1/c", "share_of_atoms": 0.231, "formation_energy_eV_per_atom": -0.402, "structure_is_from": "the Materials Project"}], "energy_above_that_mixture_meV_per_atom": 4}, "measured": ["The measured Weiss temperature is −73 K, fitted from 250 to 400 K, from the magnetic susceptibility, on a single crystal (Widmann et al., arXiv:1610.05244, 2016).", "Another published value of the Weiss temperature is −44 K, fitted from 40 to 300 K, from the magnetic susceptibility, on a polycrystal (Warren et al., arXiv:1701.05539, 2017).", "The measured bulk modulus is 105 ± 4 GPa, at room temperature, by x-ray diffraction under pressure, on a powder (Wang et al., Chemistry of Materials, 2024).", "The measured pressure of the first change of structure is 34 GPa, to an orthorhombic structure, complete at 54 GPa, at room temperature, by x-ray diffraction, on a powder (Wang et al., Chemistry of Materials, 2024).", "The measured highest infrared-active phonon that isn't an LO mode is 455 cm⁻¹, at 100 K, by infrared reflectivity, on a single crystal (Reschke et al., arXiv:1704.08602, 2017).", "The measured static permittivity is 13.2, at terahertz frequencies, by far-infrared spectroscopy (quoted by Reschke et al., arXiv:1705.07055, 2017).", "Measured on GeV4S8 (cubic lacunar spinel, F-43m): band gap 0.35 eV (single crystal, 300 K, infrared reflectivity).", "Measured on GeV4S8 (F-43m): band gap 0.3 eV (single crystal, dc resistivity).", "Measured on GeV4S8 (orthorhombic): density 3.953 g/cm³ (4 K, X-ray density)."], "structure": {"cell": {"a": 6.895, "c": 9.88}, "sites": [["Ge", "2a", 0, 0, 0], ["V", "8i", 0.2123, 0, 0.3899], ["S", "8i", 0.2524, 0, 0.6258], ["S", "8i", 0.2677, 0, 0.1344]], "relaxed_in": "r²SCAN", "before_relaxation": {"source": "a calculated one from the Materials Project", "space_group": "Imm2", "cell": {"a": 6.812, "b": 6.946, "c": 9.634}, "sites": [["Ge", "2a", 0, 0, 0], ["V", "4c", 0.1944, 0, 0.4007], ["V", "4d", 0, 0.2089, 0.6092], ["S", "4c", 0.2536, 0, 0.6343], ["S", "4c", 0.2715, 0, 0.14], ["S", "4d", 0, 0.2611, 0.3747], ["S", "4d", 0, 0.2751, 0.8687]]}}, "notes_on_the_results": {"notes": ["The crystal's structure is within 0.1 Å of space group F-43m.", "The crystal's relaxation began in space group Imm2 with 13 atoms in the primitive cell, and didn't keep that symmetry, though it ended within 0.03 Å of some that it had lacked.", "Through its 4 S, Ge shares corners with 12 V. Through its 6 S, V shares edges with 6 V, and corners with 3 Ge.", "The formation energy is relative to diamond Ge, bcc V and orthorhombic S₈.", "No other structure of this formula was found to lie lower.", "The relaxed crystal is itself among the listed phases, one from the Materials Project, and the Materials Project or the COD lists a sample in that entry's space group, which needn't be the relaxed crystal's.", "The starting and relaxed structures are both distorted forms of one more symmetric crystal, but about different axes of it. So the two cells' axes are turned against each other, and their lengths and sites can't be compared one by one. The given structure, and any values by direction, are those of one domain of that distortion. A mixture of domains, or warmth, could average the distortion out.", "Calculated moments can open a gap as narrow as this crystal's in one that is really a metal, as r²SCAN's do in TaSe₂, though a real gap may also be wider."]}, "run_times": {"relaxation_and_ground_state": ["The learned potential PET-OMat, first guess at the structure, which DFT may not use (13 atoms): 8 s on 4 vCPUs (AMD EPYC).", "r²SCAN single point, 7 runs (13 atoms): from 5 s (72 k-points, light settings) to 14 s (128 k-points, spin-polarised, light settings) on 4 vCPUs (AMD EPYC), summing to 76 s.", "r²SCAN single point, 20 runs (spin-polarised): from 8 s (26 atoms, 36 k-points, light settings) to 30 s (26 atoms, 54 k-points, light settings) on 16 vCPUs, summing to 5.5 min.", "r²SCAN relaxation, 11 runs (spin-polarised): from 23 s (13 atoms, 400 k-points, 2 steps) to 82 s (13 atoms, 192 k-points, 18 steps) on 16 vCPUs, summing to 8.2 min.", "r²SCAN single point (13 atoms, 48 k-points, spin-polarised): 57 s on 4 vCPUs (AMD EPYC).", "r²SCAN single point with band energies, 2 runs (26 atoms, 96 k-points, spin-polarised): 31 s (bands at 24 k-points) and 68 s (bands at 78 k-points) on 16 vCPUs (AMD EPYC).", "Together these used 4.2 vCPU-hours."]}}